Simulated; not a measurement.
{"formula": "SrLaGaS4", "space_group": "P2_1/m", "property": "spin–orbit splittings at the band edges", "method": {"name": "r²SCAN with spin–orbit coupling", "program": "dft", "known_error": "In our tests on 11 semiconductors with no atom heavier than tellurium, r²SCAN's split-off energies were typically 5% under the measured ones (in Carrier and Wei, arXiv:cond-mat/0403409), while its gaps are usually too narrow, and its spin splittings have had only one test against measurement (Sakano et al., arXiv:1205.3005)."}, "notes": ["The bands, and so the gap, were made self-consistent with spin–orbit coupling, with no atom moved.", "The crystal has an inversion, which with time reversal keeps every level twofold, so no band's spins are split.", "Coordinates of k are in the reciprocal axes of the conventional cell.", "The remaining notes are on the crystal's structure and ground state.", "The gap in r²SCAN+rVV10 is typically 20 to 30% too narrow, by our tests."], "structure": {"cell": {"a": 6.627, "b": 6.608, "c": 8.152, "beta": 107.62}, "sites": [["Sr", "2e", 0.241, 0.25, 0.4357], ["La", "2e", 0.273, 0.25, 0.9439], ["Ga", "2e", 0.7305, 0.25, 0.8065], ["S", "2e", 0.9218, 0.25, 0.0881], ["S", "2e", 0.9278, 0.25, 0.6268], ["S", "4f", 0.5031, 0.008, 0.2466]], "relaxed_in": "r²SCAN+rVV10", "starting_structure": "a calculated one from the Alexandria database"}, "values": {"r²SCAN_gap_without_the_coupling_eV": 1.95, "r²SCAN_gap_with_the_coupling_eV": 1.95, "valence_top_at": "Γ", "conduction_bottom_at": "zone-boundary point k = (0.5, 0, 0)", "valence_spin_splitting_meV": 0, "valence_spin_splitting_coefficient_α_eV_Å": 0, "conduction_spin_splitting_meV": 0, "conduction_spin_splitting_coefficient_α_eV_Å": 0}, "ground_state": {"method": "r²SCAN+rVV10", "program": "dft", "energy_above_hull_meV_per_atom": 44, "magnetic_order": "none"}, "notes_on_the_results": {"notes": ["Without the coupling, neither edge is a threefold level that lies clear of the other bands, so no split-off energy is given."]}, "run_times": {"this_property": ["r²SCAN single point (14 atoms, 30 k-points): 9 s on 4 vCPUs (AMD EPYC).", "r²SCAN single point (14 atoms, 120 k-points): 7 s on 16 vCPUs (AMD EPYC).", "r²SCAN single point with band energies (14 atoms, 30 k-points, bands at 76 k-points): 10 s on 16 vCPUs (AMD EPYC).", "r²SCAN single point with band energies, 2 runs (14 atoms, 30 k-points): 17 s (bands at 21 k-points) and 29 s (bands at 20 k-points) on 4 vCPUs (AMD EPYC).", "r²SCAN+SOC single point with band energies (14 atoms, 30 k-points, with a search for the band edges over many further k-points): 15 s on 16 vCPUs (AMD EPYC).", "Together these used 12 vCPU-minutes."]}}